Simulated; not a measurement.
{"formula": "Cu3AuS2", "space_group": "P1", "property": "refractive index and optical absorption", "method": {"name": "r²SCAN by independent particles, moved to HSE06's gap, without excitons, local fields, phonons or spin–orbit coupling", "program": "dft", "known_error": "In our tests on 54 crystals with direct gaps over 1.2 eV, it missed the refractive index measured below the gap by 3% on average, while Abbe numbers were about a quarter too high, and absorption near the edge was often only half the measured."}, "notes": ["If p, d or f levels of Au form a band edge, spin–orbit coupling mixes them, which can brighten a weak or forbidden transition, though not one that parity forbids, and can shrink the spread between polarisations.", "The onsets share the error of HSE06's gap. In our tests on 80 compounds of Cu or Ag, HSE06 missed the measured gap by 0.35 eV on average, and was usually too narrow.", "Coordinates of k are in the reciprocal axes of the conventional cell.", "The remaining notes are on the crystal's structure and ground state.", "r²SCAN puts Cu's and Ag's filled d levels too high, so such a compound's gap is typically 0.6 to 1.1 eV too narrow, and can close."], "caution": "Some of these results are doubtful; see the notes after them.", "structure": {"cell": {"a": 4.015, "b": 4.547, "c": 5.902, "alpha": 86.36, "beta": 88.67, "gamma": 77.95}, "sites": [["Cu", "1a", 0, 0, 0], ["Cu", "1a", 0.2867, 0.4772, 0.5858], ["Cu", "1a", 0.5649, 0.4271, 0.1937], ["Au", "1a", 0.7389, 0.9255, 0.5813], ["S", "1a", 0.4462, 0.1893, 0.8871], ["S", "1a", 0.992, 0.6392, 0.2781]], "relaxed_in": "r²SCAN", "starting_structure": "a calculated one from the Alexandria database"}, "values": {"refractive_index_at_long_wavelengths": 3.08, "electronic_permittivity": 9.48, "refractive_index_at_589_nm": 3.66, "refractive_index_at_589_nm_by_polarisation": {"at 35° from a": 3.22, "at 27° from c": 3.63, "at 48° from b": 4.09}, "birefringence_at_long_wavelengths": 0.537, "birefringence_at_589_nm": 0.868, "abbe_number": null, "onset_of_direct_absorption_at_1_per_μm_eV": 1.77, "onset_above_band_gap_eV": 0.58, "onset_of_direct_absorption_at_10_per_μm_eV": 2.41, "direct_absorption_at_589_nm_per_μm": 5.0, "efficiency_of_an_ideal_solar_cell_0.5_μm_thick_by_direct_absorption_percent": 16.2}, "ground_state": {"method": "r²SCAN", "program": "dft", "energy_above_hull_meV_per_atom": 48, "magnetic_order": "none"}, "notes_on_the_results": {"notes": ["Every transition is moved up by 0.75 eV, which makes the least direct gap 1.75 eV, as in HSE06. The band gap in HSE06 is 1.19 eV, and without phonons nothing is absorbed between the two.", "The transition across r²SCAN's least direct gap, at a point near k = (0.03, −0.02, 0.12), is weak: its Kane energy 2|p|²/m is 0.89 eV, as a mean over polarisations. The first transition at that point whose mean Kane energy is 1 eV or more lies 2.06 eV higher.", "Some polarisation reaches 1 per μm at 1.75 eV, and at 2.01 eV all of them do, a spread of 0.26 eV. The first polarisation lies at 32° from a and the last at 42° from b, 80° apart.", "Up to 9 eV, the mean ε₂, smoothed, has a peak of 14 at 3.5 eV.", "Light of 589 nm lies above the direct gap, so the index there is the real part of a complex one, which we haven't tested and which can change fast with the wavelength. The mean index rises by 0.5015 from 656 to 486 nm, for an Abbe number of 5.3, which doesn't count, since the crystal absorbs at or near those wavelengths.", "Sunlight (AM1.5G) offers 40.6 mA/cm² above the band gap of 1.19 eV, of which a film 500 nm thick on a mirror, with no reflection at its front, absorbs 20.1 by direct transitions. With only the radiative loss of a perfect absorber with that gap, a film's efficiency would be 16.2%. With so indirect a gap a real film also absorbs with a phonon's help, as silicon does, and could be far more efficient.", "Spin–orbit coupling, which is left out, narrows the least direct gap by 0.08 eV, and may move the onsets by as much."]}, "run_times": {"this_property": ["HSE06 single point with band energies (6 atoms, 160 k-points, bands at 3 k-points): 44 s on 16 vCPUs (AMD EPYC).", "r²SCAN single point with independent-particle optics, 2 runs (6 atoms, 320 k-points): 74 s (1 k-point for the optics, 9 empty bands) and 13 min (22 empty bands) on 4 vCPUs (AMD EPYC).", "Together these used 69 vCPU-minutes."]}}